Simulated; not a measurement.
{"capacitor": "A film of polar (Pca2₁) Hf₀.₅Zr₀.₅O₂ (111), 6 cation planes thick, at the polar bulk's lattice, between Pt(111) electrodes, with 1 O added for each outermost cation at the top face", "model": "It's a periodic stack at 0 K, which starts as one domain with abrupt, coherent interfaces, though the search may move their outermost anions. One slab of the electrode joins the film's top to the next image's bottom, which shorts the capacitor. The cell's area is 45.3 Å², each plane has 4 of the film's cations, and the electrodes are strained onto it. The alloy is one ordered arrangement, with the same composition in every layer, so its gap can differ from a random alloy's. Unless a change is named, the film starts stoichiometric, with each face ending in a whole plane of O, one for each outermost cation. Its polar axis is at about 55° to its normal. Polarisation is counted from the cubic fluorite's, with every O kept between its two planes of cations.", "method": "Plane-wave PAW DFT in VASP 6.6.1 at 520 eV, with 4 irreducible k-points, Gaussian smearing of 0.15 eV and no spin. For each face the learned potential PET-MAD proposed structures, from a basin-hopping search of the registry and the outermost atoms' places, at one orientation of the electrode. Where it found several low ones, they were ranked by three DFT steps each, in a film of 4 cation planes whose middle was held as in the bulk. The whole stack's atoms and its third cell vector were then relaxed in r²SCAN+rVV10, with PET-MAD proposing the steps. Every other method is a single point on that structure. A barrier is the distance from the Fermi level to the film's band edge, extrapolated to its outermost cations along the straight line of the electrostatic potential at its middle's atoms, whose slope is the field. In a polar (001) fluorite that line is fitted with a tail from each face, which falls to 31% a plane, so its field is the one that the middle would have without the faces' distortions. r²SCAN+rVV10's edges are those of a crystal that repeats the film's middle, on a Γ-centred mesh and without spin–orbit coupling. Each other method's edges are those, moved by its difference from r²SCAN+rVV10 in the bulk. r²SCAN+rVV10, PBEsol, LDA and RPBE, whose gaps are too small, are each self-consistent in the whole stack, as is TASK, whose gap is wider. The values with HSE06's edges keep r²SCAN+rVV10's potential and Fermi level in the stack. The polarisation is the Berry phase of the crystal that repeats the middle, and the displacement field adds the electrons' response to the film's field, by PBEsol's optical permittivity. A layer's offset is null where it lacks a fifth or more of the bulk's anions. A contact is a pair within 1.2 times the sum of its covalent radii, and isn't a bond where anions lie between two metals.", "known_errors": "These ideal interfaces miss our marks against measured ones, which are rough, oxidised and full of defects. Our 52 barriers with HSE06's edges are a mean of 0.6 eV (28%) off, counting three that we couldn't calculate as wholly wrong, and their changes between electrodes 0.47 eV (94%), with 71% of signs right. In GaN the Fermi level always came out too near the valence band, by up to 1.2 eV. In our own tests, HSE06 in the whole stack differed from its edges alone by a mean of 0.15 eV, and by up to 0.7 (25%). An electrode twice as thick moved two stacks' barriers by up to 0.07 eV (3%), and Quantum ESPRESSO matched VASP's PBEsol barriers to a mean of 0.01 eV (under 1%). The barriers' changes on switching also miss our mark. Eight are a mean of 0.7 eV (130%) from measured ones, which is worse than guessing no change. SrRuO₃'s screening length on BaTiO₃ is 2.1 and 3.4 times two measured ones. An electrode twice as thick moved two stacks' changes by 0.05 eV (14 and 10%). The four built-in voltages that we checked against measurements were a mean of 1.3 V (about 190%) off, and two had the wrong sign. These energies have no measured values to be checked against. Faces of nearly the same energy can have very different barriers, and the search can miss a lower one. Between HfO₂, Hf₀.₅Zr₀.₅O₂ and ZrO₂ on one electrode, beyond the usual shift between those films, 30% of the barriers differed by over 0.25 eV (14% of their mean), and the worst by 2.5 eV, which can reverse the change on switching. So such a difference may come from the face that was found, and not from the film or electrode.", "numerical_checks": {"polarised_upwards": "The relaxation took 10 DFT points, and left a largest force of 0.022 eV/Å. A single point with spin ended with no moment over 0.05 µB. A finer k-mesh moves PBEsol's barriers by up to 0.010 eV (0.3% of its gap), and the voltage across the film from 0.649 to 0.649 V (by 0%).", "polarised_downwards": "The relaxation took 7 DFT points, and left a largest force of 0.028 eV/Å. A single point with spin ended with no moment over 0.05 µB. A finer k-mesh moves PBEsol's barriers by up to 0.021 eV (0.5% of its gap), and the voltage across the film from 0.569 to 0.559 V (by 2%)."}, "doubts": ["Some of these results are doubtful; see the notes after them."], "the_film's_bulk": {"lattice": "stress-free", "atoms_in_its_cell": 12, "that_cell's_r²SCAN+rVV10_edges_A": [5.245, 5.035, 5.057], "angles_deg": [90.0, 90.0, 90.0], "gaps_eV": {"r²SCAN+rVV10": 4.59, "PBEsol": 4.03, "LDA": 3.97, "RPBE": 4.14, "TASK": 5.33, "HSE06": 5.75}, "the_polar_phase's_r²SCAN+rVV10_polarisation_across_the_film_uC_per_cm2": 31.9, "its_PBEsol_optical_permittivity": 5.31}, "the_electrodes": {"crystal": "fcc Pt", "face": "Pt(111)", "r²SCAN+rVV10_bulk_a_b_c_A": [3.935, 3.935, 3.935], "principal_strains_to_fit_the_film_percent": [-0.5, -3.1], "atomic_planes": 5, "atoms_in_its_first_plane": {"Pt": 7}}, "on_switching": {"about": "Each polarity has its own lowest interfaces, so these include any change in their bonding or registry, which a real electrode may not follow. The effective screening length is ε₀ times the barrier's change over the displacement field's, and is negative where that bonding outweighs the imperfect screening.", "the_bottom_electrode": {"electron_barrier_with_the_polarisation_pointing_away_less_towards_it_eV": {"r²SCAN+rVV10": 0.21, "PBEsol": 0.18, "LDA": 0.19, "RPBE": 0.19, "TASK": 0.25, "the_methods_agree_in_sign": "yes", "PBEsol_on_a_finer_k-mesh": 0.17}, "r²SCAN+rVV10_effective_screening_length_A": 0.028}, "the_top_electrode": {"electron_barrier_with_the_polarisation_pointing_away_less_towards_it_eV": {"r²SCAN+rVV10": -0.3, "PBEsol": -0.26, "LDA": -0.26, "RPBE": -0.28, "TASK": -0.34, "the_methods_agree_in_sign": "yes", "PBEsol_on_a_finer_k-mesh": -0.26}, "r²SCAN+rVV10_effective_screening_length_A": -0.041}, "built-in_voltage_as_the_top's_electron_barrier_less_the_bottom's_interpolated_to_no_displacement_field_V": {"r²SCAN+rVV10": 0.69, "PBEsol": 0.6, "LDA": 0.6, "RPBE": 0.62, "TASK": 0.79, "the_methods_agree_in_sign": "yes"}, "mean_of_the_two_electron_barriers_upwards_less_downwards_eV": {"r²SCAN+rVV10": 0.25, "PBEsol": 0.22, "LDA": 0.23, "RPBE": 0.23, "TASK": 0.29, "the_methods_agree_in_sign": "yes"}, "energy_polarised_upwards_less_downwards_J_per_m2": {"r²SCAN+rVV10": -0.34, "PBEsol": -0.3, "LDA": -0.31, "RPBE": -0.26, "the_methods_agree_in_sign": "yes", "PBEsol_on_a_finer_k-mesh": -0.3}, "r²SCAN+rVV10_voltage_on_the_top_electrode_that_would_make_both_equally_stable_to_first_order_V": 0.53}, "what_the_change_does": {"about": "These are against the same capacitor with no change. The changed face was searched afresh, so they include any change in its reconstruction or registry, which can outweigh a small change's own effect. The O comes from O₂ at 0 K, with no zero-point energy or correction of the molecule's binding.", "without_the_change": "It stays polar, with 100% of the bulk's polarisation across its middle.", "polarised_upwards": {"outcome": "It stays polar, with 125% of the bulk's polarisation across its middle.", "shift_of_the_top's_electron_barrier_eV": {"r²SCAN+rVV10": 0.95, "PBEsol": 0.83, "LDA": 0.84, "RPBE": 0.87, "TASK": 1.1, "the_methods_agree_in_sign": "yes"}, "energy_of_the_change_eV_for_each_atom_added": {"r²SCAN+rVV10": -0.89, "PBEsol": -0.82, "LDA": -1.2, "RPBE": -0.37, "the_methods_agree_in_sign": "yes", "PBEsol_on_a_finer_k-mesh": -0.87}}, "polarised_downwards": {"outcome": "It stays polar, with 77% of the bulk's polarisation across its middle.", "shift_of_the_top's_electron_barrier_eV": {"r²SCAN+rVV10": 0.66, "PBEsol": 0.58, "LDA": 0.59, "RPBE": 0.6, "TASK": 0.75, "the_methods_agree_in_sign": "yes"}, "energy_of_the_change_eV_for_each_atom_added": {"r²SCAN+rVV10": -0.65, "PBEsol": -0.6, "LDA": -0.98, "RPBE": -0.19, "the_methods_agree_in_sign": "yes", "PBEsol_on_a_finer_k-mesh": -0.65}}}, "polarised_upwards": {"outcome": "It stays polar, with 125% of the bulk's polarisation across its middle.", "between_the_outermost_cation_planes_A": 14.74, "barriers_at_the_bottom_and_top_eV": {"HSE06's edges on r²SCAN+rVV10's line-up": {"for_electrons": [3.03, 3.78], "for_holes": [2.75, 2.0]}, "r²SCAN+rVV10": {"for_electrons": [2.61, 3.36], "for_holes": [2.01, 1.26]}, "PBEsol": {"for_electrons": [2.29, 2.94], "for_holes": [1.76, 1.11]}, "LDA": {"for_electrons": [2.24, 2.89], "for_holes": [1.76, 1.11]}, "RPBE": {"for_electrons": [2.36, 3.03], "for_holes": [1.81, 1.13]}, "TASK": {"for_electrons": [3.11, 3.96], "for_holes": [2.25, 1.39]}, "PBEsol_on_a_finer_k-mesh": {"for_electrons": [2.3, 2.95], "for_holes": [1.75, 1.1]}}, "upward_field_in_the_film_MV_per_cm": {"r²SCAN+rVV10": 5.1, "PBEsol": 4.4, "LDA": 4.4, "RPBE": 4.6, "TASK": 5.8}, "r²SCAN+rVV10_in_the_middle": {"upward_polarisation_of_its_structure_at_no_field_uC_per_cm2": 39.8, "upward_displacement_field_uC_per_cm2": 42.2, "strain_across_the_film_percent": -0.1}, "r²SCAN+rVV10_cation_planes_from_the_bottom": {"height_A": [0.0, 2.95, 5.89, 8.84, 11.79, 14.74], "cations'_offset_above_their_layer's_anions_A": [0.16, 0.2, 0.2, 0.2, 0.2, 0.23], "that_offset_in_the_bulk_A": [0.17, 0.17, 0.17, 0.17, 0.17, 0.17], "states_at_the_Fermi_level_per_eV_and_cation": [0.026, 0.0017, 9.4e-05, 5.9e-05, 0.00093, 0.016], "cations'_mean_Bader_charge_e": [2.62, 2.67, 2.67, 2.67, 2.67, 2.67]}, "r²SCAN+rVV10_interfaces": {"bottom": {"outermost_cations_to_the_electrode's_first_plane_A": 3.01, "that_plane's_buckling_A": 0.2, "outermost_non-metals'_heights_beyond_those_cations_A": {"O": [0.5, 0.82, 0.93, 1.1]}, "contacts_from_the_film_to_the_electrode": [{"pair": "O–Pt", "per_nm2": 6.6, "shortest_and_mean_A": [1.99, 2.07]}, {"pair": "Hf–Pt", "per_nm2": 13.3, "shortest_and_mean_A": [3.07, 3.44]}, {"pair": "Zr–Pt", "per_nm2": 8.8, "shortest_and_mean_A": [3.11, 3.33]}], "Bader_charge_of_the_electrode's_nearer_half_e_per_nm2": 0.46, "outermost_non-metals'_mean_Bader_charges_e": {"O": -1.19}, "search": "Of 192 structures relaxed on PET-MAD, no other was distinct and low enough to try in DFT."}, "top": {"outermost_cations_to_the_electrode's_first_plane_A": 3.48, "that_plane's_buckling_A": 1.22, "outermost_non-metals'_heights_beyond_those_cations_A": {"O": [-0.14, 0.48, 0.81, 0.86, 1.66, 1.88, 2.32, 2.34]}, "contacts_from_the_film_to_the_electrode": [{"pair": "O–Pt", "per_nm2": 24.3, "shortest_and_mean_A": [2.02, 2.08]}, {"pair": "Hf–Pt", "per_nm2": 4.4, "shortest_and_mean_A": [3.31, 3.39]}, {"pair": "Zr–Pt", "per_nm2": 4.4, "shortest_and_mean_A": [3.36, 3.52]}], "Bader_charge_of_the_electrode's_nearer_half_e_per_nm2": 5.66, "outermost_non-metals'_mean_Bader_charges_e": {"O": -1.08}, "search": "PET-MAD relaxed 192 structures, and DFT tried 4. In J/m² over the chosen one they had 0.10, 0.00, 0.16, 0.16 in r²SCAN+rVV10, roughly, and -0.02, 0.00, 0.08, 0.09 on PET-MAD."}}, "r²SCAN+rVV10_structure": {"formula": "O52Hf12Zr12Pt35", "cell_A": [[-3.486, 6.227, 0.0], [-7.27, 0.0, 0.0], [0.446, -1.995, 30.795]], "only_these_atoms_are_printed": "those from 0.7 Å inside the outermost cations' planes to 3.7 Å outside", "atoms_x_y_z_A": "Pt -6.27 0.21 -3.11; Pt -7.73 4.63 -3.10; Pt -5.11 5.52 -3.02; Pt -5.67 2.86 -3.01; Pt -8.31 1.93 -2.98; Pt -3.68 1.05 -2.97; Pt -3.09 3.72 -2.91; O -7.76 4.61 -1.10; O -8.19 1.72 -0.93; O -3.18 4.25 -0.82; O -5.48 1.27 -0.50; O -5.36 5.40 -0.31; Hf -7.18 0.06 -0.18; Zr -3.75 0.08 -0.01; Zr -5.05 3.27 0.01; Hf -8.81 3.33 0.17; O -3.27 2.09 0.51; O -4.92 5.57 14.09; Hf -6.55 4.33 14.54; O -8.51 3.60 14.60; Zr -0.90 1.39 14.76; Zr -3.15 4.39 14.77; Hf -4.82 1.45 14.90; O -6.51 0.18 15.22; O -4.90 3.47 15.55; O -2.77 1.55 15.61; O -6.97 5.16 16.41; O -7.36 2.22 16.62; O -4.81 1.03 17.07; O -2.96 4.48 17.08; Pt -2.82 0.62 17.41; Pt -7.24 3.82 17.89; Pt -4.63 4.90 18.33; Pt -7.67 1.22 18.39; Pt -9.14 5.73 18.39"}}, "polarised_downwards": {"outcome": "It stays polar, with 77% of the bulk's polarisation across its middle.", "between_the_outermost_cation_planes_A": 14.76, "barriers_at_the_bottom_and_top_eV": {"HSE06's edges on r²SCAN+rVV10's line-up": {"for_electrons": [2.83, 3.48], "for_holes": [2.9, 2.25]}, "r²SCAN+rVV10": {"for_electrons": [2.4, 3.06], "for_holes": [2.17, 1.51]}, "PBEsol": {"for_electrons": [2.1, 2.67], "for_holes": [1.9, 1.33]}, "LDA": {"for_electrons": [2.05, 2.63], "for_holes": [1.9, 1.32]}, "RPBE": {"for_electrons": [2.17, 2.75], "for_holes": [1.95, 1.36]}, "TASK": {"for_electrons": [2.86, 3.62], "for_holes": [2.44, 1.68]}, "PBEsol_on_a_finer_k-mesh": {"for_electrons": [2.13, 2.68], "for_holes": [1.88, 1.32]}}, "upward_field_in_the_film_MV_per_cm": {"r²SCAN+rVV10": 4.4, "PBEsol": 3.9, "LDA": 3.9, "RPBE": 4.0, "TASK": 5.1}, "r²SCAN+rVV10_in_the_middle": {"upward_polarisation_of_its_structure_at_no_field_uC_per_cm2": -24.7, "upward_displacement_field_uC_per_cm2": -22.6, "strain_across_the_film_percent": 0.1}, "r²SCAN+rVV10_cation_planes_from_the_bottom": {"height_A": [0.0, 2.93, 5.89, 8.84, 11.79, 14.76], "cations'_offset_above_their_layer's_anions_A": [-0.2, -0.14, -0.14, -0.14, -0.14, -0.11], "that_offset_in_the_bulk_A": [-0.17, -0.17, -0.17, -0.17, -0.17, -0.17], "states_at_the_Fermi_level_per_eV_and_cation": [0.031, 0.002, 0.00011, 4.8e-05, 0.00089, 0.012], "nearest_phase_of_each_layer": ["polar downwards, but distorted", "polar downwards", "polar downwards", "polar downwards", "polar downwards", null], "cations'_mean_Bader_charge_e": [2.58, 2.67, 2.67, 2.68, 2.67, 2.66]}, "r²SCAN+rVV10_interfaces": {"bottom": {"outermost_cations_to_the_electrode's_first_plane_A": 2.77, "that_plane's_buckling_A": 0.33, "outermost_non-metals'_heights_beyond_those_cations_A": {"O": [-0.23, 0.62, 0.77, 0.85]}, "contacts_from_the_film_to_the_electrode": [{"pair": "O–Pt", "per_nm2": 6.6, "shortest_and_mean_A": [2.06, 2.11]}, {"pair": "Hf–Pt", "per_nm2": 13.3, "shortest_and_mean_A": [2.85, 3.27]}, {"pair": "Zr–Pt", "per_nm2": 15.5, "shortest_and_mean_A": [2.88, 3.34]}], "Bader_charge_of_the_electrode's_nearer_half_e_per_nm2": -1.51, "outermost_non-metals'_mean_Bader_charges_e": {"O": -1.22}, "search": "PET-MAD relaxed 192 structures, and DFT tried 3. In J/m² over the chosen one they had 0.00, 0.00, 0.25 in r²SCAN+rVV10, roughly, and -0.01, 0.00, 0.18 on PET-MAD."}, "top": {"outermost_cations_to_the_electrode's_first_plane_A": 3.6, "that_plane's_buckling_A": 1.94, "outermost_non-metals'_heights_beyond_those_cations_A": {"O": [0.44, 0.56, 1.04, 1.08, 2.15, 2.17, 2.55, 2.92]}, "contacts_from_the_film_to_the_electrode": [{"pair": "O–Pt", "per_nm2": 30.9, "shortest_and_mean_A": [1.97, 2.07]}, {"pair": "Hf–Pt", "per_nm2": 4.4, "shortest_and_mean_A": [2.92, 3.04]}, {"pair": "Zr–Pt", "per_nm2": 4.4, "shortest_and_mean_A": [3.12, 3.24]}], "Bader_charge_of_the_electrode's_nearer_half_e_per_nm2": 7.17, "outermost_non-metals'_mean_Bader_charges_e": {"O": -1.02}, "search": "PET-MAD relaxed 192 structures, and DFT tried 4. In J/m² over the chosen one they had 0.00, 0.18, 0.11, 0.03 in r²SCAN+rVV10, roughly, and 0.00, 0.08, 0.10, 0.12 on PET-MAD."}}, "r²SCAN+rVV10_structure": {"formula": "O52Hf12Zr12Pt35", "cell_A": [[-3.486, 6.227, 0.0], [-7.27, 0.0, 0.0], [0.028, 0.985, 30.944]], "only_these_atoms_are_printed": "those from 0.7 Å inside the outermost cations' planes to 3.7 Å outside", "atoms_x_y_z_A": "Pt -5.56 2.92 -2.88; Pt -8.23 2.02 -2.86; Pt -6.17 0.25 -2.83; Pt -7.65 4.72 -2.80; Pt -2.98 3.80 -2.74; Pt -5.01 5.65 -2.70; Pt -3.57 1.17 -2.55; O -5.81 2.75 -0.85; O -7.91 4.45 -0.77; O -4.36 6.00 -0.62; Zr -9.81 4.86 -0.07; Zr -7.65 1.87 -0.04; Hf -6.00 4.76 -0.04; Hf -4.14 1.86 0.15; O -2.25 2.61 0.23; O -5.86 0.65 0.56; O -7.46 4.17 14.19; Hf -1.86 2.88 14.52; Zr -5.72 2.94 14.78; Zr -6.91 6.14 14.85; Hf -3.63 6.17 14.88; O -5.36 0.70 15.03; O -5.22 4.93 15.20; O -7.49 1.92 15.32; O -2.51 4.48 15.80; O -2.91 1.68 15.83; O -5.38 2.85 16.91; O -7.12 5.61 16.93; Pt -9.04 6.02 17.13; Pt -3.44 3.05 17.25; O -0.29 0.02 17.31; O -8.70 3.00 17.67"}}, "notes_on_the_results": {"doubts": ["With the film polarised upwards, the top electrode's plane 1, counted from the film, rearranged, with atoms 0.4 Å (rms) from its crystal's sites.", "With the film polarised downwards, the top electrode's plane 1, counted from the film, rearranged, with atoms 1.0 Å (rms) from its crystal's sites.", "In the capacitor that it's compared with, the bottom electrode's planes 1 and 2, counted from the film, slid over the next by up to 0.7 Å, out of its crystal's stacking.", "In the capacitor that it's compared with, the top electrode's planes 1 and 2, counted from the film, slid over the next by up to 0.7 Å, out of its crystal's stacking.", "A finer k-mesh moves one of its differences of energy by 0.21 eV a cell (by 6%), as is shown beside it."]}, "run_times": ["r²SCAN+rVV10 relaxation of the film's bulk crystal in VASP (12 atoms): 830 s on 32 vCPUs (AMD EPYC).", "r²SCAN+rVV10, PBEsol, LDA, RPBE, TASK band edges of the film's bulk crystal in VASP (12 atoms): 117 s on 32 vCPUs (AMD EPYC).", "HSE06 band edges of the film's bulk crystal in VASP (12 atoms): 3,415 s on 32 vCPUs (AMD EPYC).", "r²SCAN+rVV10 Berry phases and PBEsol optical permittivity of the film's bulk crystal in VASP (12 atoms): 938 s on 32 vCPUs (AMD EPYC).", "r²SCAN+rVV10 relaxation of an electrode's bulk crystal in VASP (4 atoms): 309 s on 16 vCPUs (AMD EPYC).", "r²SCAN+rVV10 relaxation and single points of a molecule in VASP (2 atoms): 313 s on 16 vCPUs (AMD EPYC).", "search for an interface's structure with the learned potential PET-MAD, 4 runs (71 to 75 atoms): 346 to 619 s each on 32 vCPUs (AMD EPYC, Intel Xeon).", "first relaxation of a capacitor with the learned potential PET-MAD, 14 runs (83 to 111 atoms): 11 to 23 s each on 8 vCPUs (AMD EPYC, Intel Xeon).", "r²SCAN+rVV10 relaxation of a capacitor in VASP, with steps from PET-MAD, 16 runs (83 to 111 atoms): 1,013 to 5,102 s each on 32 vCPUs (AMD EPYC, Intel Xeon).", "r²SCAN+rVV10 single point of a capacitor in VASP, with Bader charges by critic2, 3 runs (107 to 111 atoms): 837 to 1,574 s each on 32 vCPUs (AMD EPYC, Intel Xeon).", "PBEsol, LDA, RPBE single points of a capacitor in VASP, 3 runs (107 to 111 atoms): 1,141 to 1,374 s each on 32 vCPUs (AMD EPYC).", "PBEsol single point of a capacitor in VASP, 3 runs (107 to 111 atoms): 1,049 to 1,181 s each on 32 vCPUs (AMD EPYC, Intel Xeon).", "r²SCAN+rVV10 single point of a capacitor with spin in VASP, 3 runs (107 to 111 atoms): 2,291 to 4,818 s each on 32 vCPUs (AMD EPYC).", "TASK single point of a capacitor in VASP, 3 runs (107 to 111 atoms): 1,017 to 1,424 s each on 32 vCPUs (AMD EPYC, Intel Xeon).", "r²SCAN+rVV10 band edges and Berry phase of a crystal that repeats the film's middle in VASP, 3 runs (12 atoms): 78 to 138 s each on 32 vCPUs (AMD EPYC, Intel Xeon)."]}